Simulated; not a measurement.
{"formula": "Sn4TeS3", "space_group": "Pmn2_1", "property": "electric field gradients and quadrupole couplings", "method": {"name": "r²SCAN+rVV10", "program": "dft", "known_error": "In our tests on 74 crystals, 83 quadrupole couplings of various elements lay typically 10% from the measured ones, and within 25% four times in five, though small ones can be far off."}, "notes": ["The gradients are for atoms at rest. Vzz is the tensor's principal value of largest size. A coupling is the size of eQVzz/h, for the isotope's tabulated quadrupole moment Q (Stone, IAEA, INDC(NDS)-0833, 2021). A site's number counts its element's sites in the structure's order.", "Spin–orbit coupling is left out, which can move the gradients at and beside Sn and Te. In our tests it moved some heavy elements' by next to nothing, and Bi's in Bi₂Se₃ by over half.", "The remaining notes are on the crystal's structure and ground state.", "Without spin–orbit coupling, a narrow gap in r²SCAN+rVV10 of a compound of Sb, Te, Hg or Tl can be too wide as well as too narrow.", "With spin–orbit coupling a gap in r²SCAN+rVV10 is usually too narrow, so it needn't be nearer the real one than the gap without."], "caution": "Some of these results are doubtful; see the notes after them.", "structure": {"cell": {"a": 11.802, "b": 6.223, "c": 6.097}, "sites": [["Sn", "2a", 0, 0.2519, 0], ["Sn", "2a", 0, 0.6957, 0.4623], ["Sn", "4b", 0.236, 0.7351, 0.9475], ["Te", "2a", 0, 0.2023, 0.5082], ["S", "2a", 0, 0.6689, 0.0235], ["S", "4b", 0.2525, 0.3225, 0.013]], "relaxed_in": "r²SCAN+rVV10", "starting_structure": "a calculated one from the Alexandria database"}, "values": {"sites": {"Sn1": {"Vzz_1e21_V_per_m2": 14.1, "asymmetry": 0.17}, "Sn2": {"Vzz_1e21_V_per_m2": -7.09, "asymmetry": 0.99}, "Sn3": {"Vzz_1e21_V_per_m2": -12.0, "asymmetry": 0.12}, "Te": {"Vzz_1e21_V_per_m2": -5.47, "asymmetry": 0.22}, "S1": {"Vzz_1e21_V_per_m2": 2.33, "asymmetry": 0.41, "Vzz_axis": "at 63° to its shortest bond (to Sn)", "isotope": "33S", "quadrupole_coupling_size_MHz": 3.91, "highest_NQR_line_MHz": 2.01}, "S2": {"Vzz_1e21_V_per_m2": 2.76, "asymmetry": 0.9, "Vzz_axis": "at 41° to its shortest bond (to Sn)", "isotope": "33S", "quadrupole_coupling_size_MHz": 4.64, "highest_NQR_line_MHz": 2.61}}}, "ground_state": {"method": "r²SCAN+rVV10", "program": "dft", "energy_above_hull_meV_per_atom": 88, "magnetic_order": "none"}, "notes_on_the_results": {"notes": ["By Löwdin's projections, S1's p orbital along the axis of Vzz holds 1.50 electrons, and the two across it 1.55 each on average; S2's p orbital along the axis of Vzz holds 1.47 electrons, and the two across it 1.57 each on average. These counts move charge from anions to cations, so they compare only between sites with like neighbours, and to about 0.03 electron. In our tests an imbalance of under 0.2 electron followed the gradient poorly.", "Where the asymmetry is near 1, Vzz's sign and axis say little.", "The remaining notes are on the crystal's structure and ground state.", "The crystal's relaxation moved far from the starting structure."]}, "run_times": {"this_property": ["r²SCAN+rVV10 single point with electric field gradients (16 atoms, 90 k-points): 14 s on 16 vCPUs (AMD EPYC).", "r²SCAN+rVV10 single point (16 atoms, 90 k-points): 23 s on 16 vCPUs (AMD EPYC).", "Together these used 9.9 vCPU-minutes."]}}